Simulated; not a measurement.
{"formula": "FeSbTe", "space_group": "P2_1/c", "property": "electric field gradients and quadrupole couplings", "method": {"name": "r²SCAN", "program": "dft", "known_error": "In our tests on 74 crystals, none a known magnet or with a U, 83 quadrupole couplings lay typically 10% from the measured ones, but small ones can be far off, and in four salts with nearly degenerate d orbitals Fe's Mössbauer splittings were mostly 1.6 to 3 times too large."}, "notes": ["The gradients are for atoms at rest. Vzz is the tensor's principal value of largest size. A coupling is the size of eQVzz/h, for the isotope's tabulated quadrupole moment Q (Stone, IAEA, INDC(NDS)-0833, 2021).", "Spin–orbit coupling is left out, which can move the gradients at and beside Sb and Te. In our tests it moved some heavy elements' by next to nothing, and Bi's in Bi₂Se₃ by over half.", "The gradients are those of the magnetic state, whose order, uneven filling of the orbitals or slight distortion can give a site a gradient or an asymmetry that the structure's symmetry forbids. Where it makes a site's atoms differ, the largest is given. An NQR line leaves out the hyperfine field of that order, which would split it.", "The remaining notes are on the crystal's structure and ground state.", "A non-collinear magnetic order, of which none was calculated, may be lower.", "r²SCAN can give a metal moments that are too large, or that the real one lacks, and can choose the wrong order."], "caution": "Some of these results are doubtful; see the notes after them.", "structure": {"cell": {"a": 6.573, "b": 6.41, "c": 6.565, "beta": 112.06}, "sites": [["Fe", "4e", 0.2474, 0.0008, 0.2469], ["Sb", "4e", 0.3581, 0.1459, 0.6417], ["Te", "4e", 0.1496, 0.6373, 0.3484]], "relaxed_in": "r²SCAN", "starting_structure": "a calculated one from the Materials Project"}, "values": {"sites": {"Fe": {"Vzz_1e21_V_per_m2": -8.3, "asymmetry": 0.58}, "Sb": {"Vzz_1e21_V_per_m2": 28.8, "asymmetry": 0.59, "Vzz_axis": "at 79° to its shortest bond (to Fe)", "isotope": "121Sb", "quadrupole_coupling_size_MHz": 378, "highest_NQR_line_MHz": 107}, "Te": {"Vzz_1e21_V_per_m2": 11.4, "asymmetry": 0.55}}}, "ground_state": {"method": "r²SCAN", "program": "dft", "energy_above_hull_meV_per_atom": 82, "magnetic_order": "antiferromagnetic"}, "notes_on_the_results": {"notes": ["By Löwdin's projections, Sb's p orbital along the axis of Vzz holds 0.94 electrons, and the two across it 1.21 each on average. These counts move charge from anions to cations, so they compare only between sites with like neighbours, and to about 0.03 electron. In our tests such counts followed large changes of a gradient, but not always those of about 10%.", "At Fe and Te, a coarser mesh of k-points may change the gradient by up to a quarter, or by 0.04 × 10²¹ V/m² where it is small."]}, "run_times": {"this_property": ["r²SCAN single point with electric field gradients, 2 runs (12 atoms, spin-polarised): 81 s (352 k-points) and 3.0 min (720 k-points) on 16 vCPUs (AMD EPYC).", "r²SCAN single point (12 atoms, 352 k-points, spin-polarised): 2.0 min on 16 vCPUs (AMD EPYC).", "Together these used 1.7 vCPU-hours."]}}